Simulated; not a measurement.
{"formula": "BaIF", "space_group": "P4/nmm", "property": "large polarons", "method": {"name": "r²SCAN+rVV10, by Fröhlich's model and Feynman's solution of it, from the band masses, the Born charges and the vibrations at Γ, with the response to a field in r²SCAN", "program": "dft", "known_error": "In our tests on six simple semiconductors and halides, the electrons' coupling lay within 20% of the value that follows from measurements in five (listed by Devreese, arXiv:cond-mat/0004497) and was half of it in CuCl (whose measured phonon we took from memory), and holes, edges of d or f bands and compounds of Pb, Bi or Po weren't tested."}, "notes": ["Spin–orbit coupling is left out. Where an edge is made of the levels of I, other than s levels, it can change that carrier's mass severalfold, and the other values change with the mass.", "Masses are in electron masses, at the polar phonons' energy from each band edge, and α is the Fröhlich coupling. The model leaves out short-range forces, which can trap a carrier whatever its α.", "The remaining notes are on the crystal's structure and ground state.", "The gap of a halide in r²SCAN+rVV10 is typically 25 to 35% too narrow, by our tests.", "With spin–orbit coupling a gap in r²SCAN+rVV10 is usually too narrow, so it needn't be nearer the real one than the gap without."], "caution": "Some of these results are doubtful; see the notes after them.", "structure": {"origin_choice": 2, "cell": {"a": 4.656, "c": 7.885}, "sites": [["Ba", "2c", 0.25, 0.25, 0.1692], ["I", "2c", 0.25, 0.25, 0.6528], ["F", "2a", 0.75, 0.25, 0]], "relaxed_in": "r²SCAN+rVV10", "starting_structure": "a measured one from the Crystallography Open Database"}, "values": {"electron_frohlich_coupling": 2.85, "electron_polaron_binding_meV": 73, "electron_polaron_mass_m_e": 0.86, "hole_frohlich_coupling": 5.19, "hole_polaron_binding_meV": 137, "hole_polaron_mass_m_e": null, "mean_longitudinal_polar_phonon_meV": 25}, "ground_state": {"method": "r²SCAN+rVV10", "program": "dft", "energy_above_hull_meV_per_atom": 0, "magnetic_order": "none"}, "notes_on_the_results": {"notes": ["ε∞ is 3.54 and ε₀ is 8.71, and 1/ε∞ − 1/ε₀, as a mean over directions, is 0.168. The longitudinal polar modes that screen most lie between 12 and 37 meV.", "Electrons, at Γ: the conductivity mass is 0.46, and α uses ⟨√m⟩² = 0.49. Summed over the polar modes, α is 2.85, and with a mean phonon of 25 meV the length √(ħ/2mω) is 17.9 Å. The polaron is bound by 72.9 meV, and its mass is 0.86.", "Holes, at Γ: the conductivity mass is 1.5, and α uses ⟨√m⟩² = 1.6, over 2 bands. Summed over the polar modes, α is 5.19, and with a mean phonon of 24 meV the length √(ħ/2mω) is 9.9 Å. The polaron is bound by 137 meV, and its mass is 14. With the band's anisotropy, the coupling is taken to add to the polaron's mass as α = 6.44 would in a round band. The bands' mixing, which is left out, would make the polaron heavier. By direction and band, the masses run from about 0.41 to 6.8 or more, so one mass stands for them only roughly. The polaron's mass counts as no value, since at so strong a coupling it rises steeply with any error in α, and the carrier may trap itself."]}, "run_times": {"this_property": ["r²SCAN+rVV10 finite-difference Γ-point phonons with their ground state (6 atoms, 75 k-points): 17 s on 16 vCPUs (Intel Xeon).", "r²SCAN DFPT permittivity and Born charges with their ground state (6 atoms, 75 k-points, further k-points of its own for the field's response): 19 s on 4 vCPUs (AMD EPYC).", "r²SCAN+rVV10 single point with band energies (6 atoms, 75 k-points, bands at 49 k-points): 14 s on 4 vCPUs (Intel Xeon).", "Together these used 6.7 vCPU-minutes."]}}